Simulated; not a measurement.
{"formula": "Fe2Ge3O8", "space_group": "C2/m", "property": "magnetic ground state among collinear orders", "method": {"name": "r²SCAN+U (U = 2.5 eV on Fe)", "program": "dft", "known_error": "On oxides and halides with a U in our tests, it told rightly whether a magnet has a net moment or is an antiferromagnet in 158 of 184, missed measured ordered moments by 0.3 μB on average, and gave an order to 10 of 11 that really have none. Its competing phases and elements may have used one too. Put on one zero, their energies agreed within 0.13 meV per atom in nine of ten, but about one magnetic run in fifty ended in another state."}, "notes": ["The moments are spins alone, and a site's is that within a sphere whose radius is about 0.4 of its atom's shortest bond.", "A label such as O2 counts that element's sites, in the structure's order.", "In our tests on oxides, the gap in r²SCAN with a U missed measured ones by 0.5 eV on average, and was about as often too wide as too narrow."], "caution": "Some of these results are doubtful; see the notes after them.", "values": {"magnetic_order": "antiferromagnetic", "kind_of_order_is_decided_in_this_method": true, "net_moment_μB_per_formula_unit": 0.0, "site_moments_μB": {"Fe": [3.37, -3.37], "O2": [0.04, -0.04], "O3": [0.05, -0.05]}, "list_of_orders": [{"order": "the ground state's order (spins opposed in none of the Fe–Fe pairs at 3.25 Å, none at 4.21 Å and all at 4.60 Å)", "energy_meV_per_magnetic_atom": -2.4}, {"order": "spins opposed in none of the Fe–Fe pairs at 3.25 Å, all at 4.21 Å and none at 4.60 Å", "energy_meV_per_magnetic_atom": -1.9}, {"order": "spins opposed in none of the Fe–Fe pairs at 3.25 Å, all at 4.21 Å and all at 4.60 Å", "energy_meV_per_magnetic_atom": -1.0}, {"order": "spins opposed in half of the Fe–Fe pairs at 3.25 Å, none at 4.21 Å and half at 4.60 Å", "energy_meV_per_magnetic_atom": -1.0}, {"order": "parallel spins", "energy_meV_per_magnetic_atom": 0}, {"order": "spins opposed in all of the Fe–Fe pairs at 3.25 Å, all at 4.21 Å and all at 4.60 Å", "energy_meV_per_magnetic_atom": 0.8}]}, "structure": {"cell": {"a": 10.103, "b": 5.729, "c": 4.903, "beta": 103.5}, "sites": [["Fe", "4i", 0.2861, 0, 0.8776], ["Ge", "2a", 0, 0, 0], ["Ge", "4h", 0, 0.2583, 0.5], ["O", "4i", 0.099, 0, 0.3753], ["O", "4i", 0.3962, 0, 0.593], ["O", "8j", 0.1102, 0.2247, 0.8705]], "relaxed_in": "r²SCAN+U (U = 2.5 eV on Fe)", "starting_structure": "a calculated one from the Alexandria database"}, "ground_state": {"method": "r²SCAN+U", "program": "dft", "energy_above_hull_meV_per_atom": 36}, "notes_on_the_results": {"notes": ["By their coarse meshes of k-points, the list's energies can be several meV off.", "Spins are parallel out to 4.21 Å, and opposed in all of the Fe–Fe pairs at 4.60 Å and in all at 4.90 Å. The spins form (001) layers 1.2 to 3.6 Å apart, two up and two down.", "This is the lowest state found from 13 collinear starts. The list's distances and energies, per Fe, are from rougher runs with fewer k-points, on the structure relaxed from parallel spins. With the full k-points, and relaxed only where that promised a gain, this state lies 2.4 meV per Fe below parallel spins. Relaxing this order promised next to no gain, so its structure is the one to which the parallel start relaxed. The list leaves out further states, from −0.5 up.", "The electrons with a U may settle in several states, and this is the lowest that a search found in this cell."]}}